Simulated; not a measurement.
{"series": "The size of Rh on a site in metals", "what_changes": "the host", "about": "These values are gathered from the members' own records, and the series may have further members that aren't given here. A pair of members is compared in the methods that have both. The methods disagree on it if two put it in opposite orders, each by more than any stated margin, and it's otherwise too close to tell if one is within that margin. Signs are counted likewise. A percentage is null where the mean size is within the margin. Agreement between methods doesn't show that they're right.", "quantities": [{"quantity": "the relaxation volume, in Å³", "methods_and_checks": ["Plane-wave PAW DFT, from supercells' stresses, with each method on its own lattice. On about 4×4×4 k-points the main method (PBEsol, or RPBE in Fe, Co and Ni) missed 63 measured volumes of solutes and vacancies in elemental metals by just over 25% of their mean size on average, with every clear sign right, which narrowly fails a mark that was set beforehand. It was worst in iron and for both vacancies that were checked, whose contractions came out about twice the measured ones. No compound was checked. The series' departures from straight lines depend on the k-mesh, and are unsure."], "members": [{"member": "bcc Fe", "RPBE": 6.6, "PBEsol": 5.4}, {"member": "bcc Mo", "PBEsol": -1.6, "r²SCAN": -1.8, "RPBE": -1.4}, {"member": "bcc Nb", "PBEsol": -5.1, "r²SCAN": -5.6, "RPBE": -5.4}, {"member": "bcc Ta", "PBEsol": -5.0, "r²SCAN": -5.4, "RPBE": -5.3}, {"member": "bcc W", "PBEsol": -1.6, "r²SCAN": -1.6, "RPBE": -1.4}, {"member": "fcc Ag", "note": "In this host even 6×6×6 k-points leave a solute's relaxation volume somewhat uncertain.", "PBEsol": -3.8, "r²SCAN": -4.7, "RPBE": -6.1}, {"member": "fcc Al", "PBEsol": -9.4, "r²SCAN": -7.1, "RPBE": -9.3}, {"member": "fcc Au", "PBEsol": -3.6, "r²SCAN": -3.8, "RPBE": -4.4}, {"member": "fcc Co", "RPBE": 4.2, "PBEsol": 4.2}, {"member": "fcc Cu", "PBEsol": 2.9, "r²SCAN": 3.0, "RPBE": 2.5}, {"member": "fcc Ir", "PBEsol": -0.6, "r²SCAN": -0.5, "RPBE": -0.4}, {"member": "fcc Ni", "RPBE": 4.1, "PBEsol": 4.0}, {"member": "fcc Pt", "PBEsol": -1.5, "RPBE": -1.6}, {"member": "hcp Co", "RPBE": 4.5, "PBEsol": 4.2}, {"member": "hcp Ru", "PBEsol": 0.1, "r²SCAN": 0.1, "RPBE": 0.2}, {"member": "hcp Ti", "PBEsol": -5.3, "r²SCAN": -6.0, "RPBE": -5.6}], "agreement": {"margin": 0.7, "PBEsol against RPBE": {"on_each_member's_sign": {"agree": 14, "disagree": 0, "too_close_to_tell": 2}, "on_each_pair's_order": {"agree": 106, "disagree": 1, "too_close_to_tell": 13}, "mean_difference": 0.131, "mean_absolute_difference_as_percent_of_the_mean_size": 11.0, "mean_absolute_difference_in_changes_between_members_as_percent_of_their_mean_size": 12.9}, "r²SCAN against RPBE": {"on_each_member's_sign": {"agree": 9, "disagree": 0, "too_close_to_tell": 2}, "on_each_pair's_order": {"agree": 47, "disagree": 0, "too_close_to_tell": 8}, "mean_difference": 0.291, "mean_absolute_difference_as_percent_of_the_mean_size": 14.8, "mean_absolute_difference_in_changes_between_members_as_percent_of_their_mean_size": 21.5}}}]}